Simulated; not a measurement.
{"formula": "C10H12F2O2S", "space_group": "P2_1", "property": "spin–orbit splittings at the band edges", "method": {"name": "r²SCAN with spin–orbit coupling", "program": "dft", "known_error": "In our tests on 11 semiconductors with no atom heavier than tellurium, r²SCAN's split-off energies were typically 5% under the measured ones (in Carrier and Wei, arXiv:cond-mat/0403409), while its gaps are usually too narrow, and its spin splittings have had only one test against measurement (Sakano et al., arXiv:1205.3005)."}, "notes": ["The bands, and so the gap, were made self-consistent with spin–orbit coupling, with no atom moved.", "Coordinates of k are in the reciprocal axes of the conventional cell.", "The remaining notes are on the crystal's structure and ground state.", "In a crystal of molecules, the gap in r²SCAN+rVV10 was typically 35 to 45% narrower than by G₀W₀ in our tests."], "values": {"r²SCAN_gap_without_the_coupling_eV": 3.72, "r²SCAN_gap_with_the_coupling_eV": 3.72, "valence_top_at": "zone-boundary point k = (0.5, 0, 0)", "conduction_bottom_at": "Γ", "valence_spin_splitting_meV": 0, "valence_spin_splitting_coefficient_α_eV_Å": "under 0.05", "conduction_spin_splitting_meV": 0, "conduction_spin_splitting_coefficient_α_eV_Å": "under 0.05"}, "structure": {"cell": {"a": 4.636, "b": 10.022, "c": 10.743, "beta": 94.39}, "sites": [["C", "2a", 0.0026, 0, 0.0446], ["C", "2a", 0.0001, 0.9324, 0.1574], ["C", "2a", 0.0154, 0.0707, 0.3755], ["C", "2a", 0.1818, 0.3244, 0.8294], ["C", "2a", 0.1788, 0.4573, 0.0567], ["C", "2a", 0.1671, 0.119, 0.4975], ["C", "2a", 0.2392, 0.007, 0.5906], ["C", "2a", 0.3627, 0.2832, 0.9308], ["C", "2a", 0.3601, 0.3469, 0.0465], ["C", "2a", 0.4569, 0.7948, 0.8432], ["H", "2a", 0.0562, 0.6565, 0.6815], ["H", "2a", 0.0167, 0.1864, 0.541], ["H", "2a", 0.1781, 0.2718, 0.7415], ["H", "2a", 0.148, 0.0833, 0.0344], ["H", "2a", 0.1705, 0.5079, 0.6089], ["H", "2a", 0.1728, 0.5076, 0.146], ["H", "2a", 0.255, 0.851, 0.8295], ["H", "2a", 0.4008, 0.6904, 0.8571], ["H", "2a", 0.4005, 0.936, 0.5631], ["H", "2a", 0.5051, 0.1986, 0.9205], ["H", "2a", 0.4331, 0.3027, 0.2428], ["H", "2a", 0.5068, 0.7398, 0.4573], ["O", "2a", 0.3037, 0.8463, 0.3583], ["O", "2a", 0.4245, 0.1846, 0.4714], ["S", "2a", 0.2553, 0.9736, 0.2847], ["F", "2a", -0.0075, 0.9387, 0.6144], ["F", "2a", 0.3421, 0.0638, 0.7018]], "relaxed_in": "r²SCAN+rVV10", "starting_structure": "a measured one from the Crystallography Open Database"}, "ground_state": {"method": "r²SCAN+rVV10", "program": "dft", "energy_above_hull_meV_per_atom": 221, "magnetic_order": "none"}, "notes_on_the_results": {"notes": ["Without the coupling, neither edge is a threefold level that lies clear of the other bands, so no split-off energy is given.", "Spins at the valence edge: the band's two branches lie within 1 meV of each other. Near the zone-boundary point k = (0.5, 0, 0) they have no splitting that is linear in k, or one with a coefficient under 0.05 eV Å.", "Spins at the conduction edge: the band's two branches lie within 1 meV of each other. Near Γ they have no splitting that is linear in k, or one with a coefficient under 0.05 eV Å.", "The remaining notes are on the crystal's structure and ground state.", "Its volume ends 7% smaller than in the measured structure from which it began. The calculation leaves out thermal and zero-point expansion."]}, "run_times": {"this_property": ["r²SCAN single point, 2 runs (54 atoms): 7 s (20 k-points) and 23 s (84 k-points) on 16 vCPUs (AMD EPYC).", "r²SCAN single point with band energies, 2 runs (54 atoms, 20 k-points): 11 s (bands at 10 k-points) and 29 s (bands at 75 k-points) on 16 vCPUs (AMD EPYC).", "r²SCAN+SOC single point with band energies (54 atoms, 20 k-points, with a search for the band edges over many further k-points): 1.9 min on 16 vCPUs (AMD EPYC).", "Together these used 49 vCPU-minutes."]}}